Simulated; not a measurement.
{"material": "amorphous SiO₂/largely crystalline HfO₂ with an oxide layer of Pa", "family": "dipole layers between amorphous silica and largely crystalline hafnia", "design": {"dopant": "Pa", "codopant": null, "share": 50}, "added_cations_1e14_per_cm2": {"Pa": 7.26}, "method": "Learned potentials made this structure. NEP89 quenched the two films, and PET-MAD relaxed them, and then, with every mass set to 25 u, melted the middle of the stack at 5000 K, held it at 3200 K for 4.5 ps, cooled it to 1400 K in 9 ps and then to 100 K, and relaxed it. r²SCAN at 500 eV (PAW, Γ point, dipole correction) then relaxed it for up to 12 steps, towards 0.12 eV/Å. Atoms tagged 0 stayed where the potentials put them, and those tagged 2 moved as one body. The undoped stacks' and crystalline oxides' values were calculated beforehand in the DFT code, with the same PAW files. A threshold shift is the vacuum step of a blank, which is the same stack with a layer of HfO₂, less this stack's.", "check_against_measurements": "This method missed its check: for six elements, differences between mean shifts were 0.32 V off, where 0.25 was allowed and predicting no change gives 0.44. That supports a large change's direction, and not its size. The other quantities are unchecked. No measured shift was compared for Pa.", "limits": "There is no silicon channel, gate metal or fixed charge, and the layer was put at the interface by hand. The potentials have no explicit long-range electrostatics. PET-MAD's energies favour large dipoles more than r²SCAN's do, so it probably exaggerates differences between layers. The slab's free faces can set its gap. The melt's height is fixed by an assumed volume for each oxide, which the added thickness mostly repeats.", "note": "This is one small glass. Its step scatters from glass to glass by 0.6 to 1.2 V, depending on the layer, so only the mean of many is a prediction. A state's shares are as the DFT code divides it among the atoms, and another division would give other shares.", "zero_of_the_shifts": "The blank only adds HfO₂ to HfO₂, which should shift nothing, yet its vacuum step lies 0.26 ± 0.05 V from that of the stack with no layer, for an unknown cause. So the zero of these shifts is unsure by about that much, and those from the blank were mostly more negative than the measured ones.", "threshold_shift_of_all_cells_V": {"mean": -0.263, "standard_error": 0.056, "cells": 127, "mean_from_the_stack_with_no_layer": 0.001}, "r2SCAN": {"vacuum_step_hafnia_less_silica_eV": -1.341, "slab_gap_eV": 2.946, "highest_filled_state_shares": {"Si": 0.0, "O": 0.95, "Hf": 0.05, "Pa": 0.0}, "lowest_empty_state_shares": {"Si": 0.0, "O": 0.09, "Hf": 0.0, "Pa": 0.9}, "threshold_shift_V": -0.524, "largest_force_left_eV_per_angstrom": 0.304, "dopants": {"Pa": {"effective_coordination_number": 5.41, "oxygen_bond_angstrom": 2.171, "share_of_its_oxygens_on_Si": 0.42, "share_of_its_oxygens_on_Hf": 0.52}}, "Si_O_Si_bridges": 40, "oxygens_on_one_Si": 16, "O_O_bonds": 0}, "structure_from_the_learned_potentials": {"cell_angstrom": [10.5, 10.5, 30.0], "elements": "Si O O O O Si O Si O O O O O O O O Si O O O O Si Si O Si Si Si Si O O O O O O O O O Si O O O Si Si O O O Si O Si Si Si Si O O Si O O O O O O O Si Si O O Si Si O Si O O O O O O O Hf O O O O O O Hf Hf Hf Hf Hf Hf Hf O O Hf Hf Hf Hf Hf Hf Hf Hf Hf Hf O O O O O Hf O O O Hf O O Hf O O O O O O O O O O O O O Hf O O Hf O O O O O Hf O O O O O O O O Pa O O O O O O O O O O Pa O O Pa Pa Pa O O Pa O Pa O O Pa", "tags": "0000011001100101111111111000100010000001101111100111010010010100111111102211121211121211122221211111122122122111212211122212221222112222111221121111111111111111111111111111", "positions_angstrom": [[9.438, 1.567, 7.383], [3.667, 6.087, 7.542], [10.252, 8.343, 5.762], [7.912, 2.169, 7.536], [0.241, 3.894, 8.664], [0.348, 6.865, 11.509], [1.224, 1.503, 13.907], [0.986, 3.529, 7.29], [6.335, 0.138, 7.297], [6.46, 4.924, 11.265], [6.738, 0.016, 10.609], [3.45, 8.221, 9.065], [4.907, 9.695, 5.405], [2.023, 2.251, 10.143], [9.073, 8.654, 8.261], [8.267, 6.371, 17.63], [8.924, 4.599, 14.296], [4.677, 1.742, 17.353], [9.321, 5.724, 20.314], [2.766, 3.121, 12.479], [1.776, 7.257, 12.04], [4.976, 5.393, 10.814], [1.892, 1.478, 18.767], [0.021, 4.738, 14.231], [9.951, 4.85, 9.688], [6.342, 1.71, 7.652], [2.511, 9.424, 8.475], [1.383, 8.343, 5.966], [5.2, 8.672, 11.297], [2.467, 2.821, 7.413], [5.47, 8.047, 7.346], [5.261, 2.635, 6.836], [8.321, 3.986, 12.95], [9.355, 0.16, 6.602], [1.267, 4.969, 6.616], [10.402, 2.577, 6.527], [9.43, 6.233, 9.002], [3.481, 10.419, 5.817], [10.253, 1.352, 8.777], [1.76, 10.253, 9.593], [5.228, 6.344, 9.507], [2.72, 5.62, 6.296], [2.479, 2.529, 13.937], [8.742, 3.996, 10.338], [5.909, 1.996, 9.155], [4.322, 6.219, 12.029], [3.321, 2.751, 11.006], [7.583, 8.795, 6.017], [6.082, 9.27, 6.482], [5.996, 1.444, 10.655], [6.772, 9.012, 11.222], [9.065, 7.723, 9.537], [2.229, 6.995, 5.532], [0.295, 0.761, 11.469], [9.071, 9.065, 6.673], [2.196, 9.582, 5.247], [7.93, 8.884, 15.676], [1.453, 8.596, 7.572], [3.56, 4.339, 5.629], [7.648, 7.998, 10.279], [3.37, 10.364, 7.457], [10.323, 8.043, 10.504], [4.518, 7.212, 8.354], [3.714, 2.834, 6.316], [7.404, 8.969, 12.699], [0.455, 5.381, 10.842], [0.898, 0.201, 12.918], [7.626, 3.85, 11.511], [9.198, 3.764, 18.684], [0.89, 1.071, 9.979], [4.444, 1.551, 11.167], [3.457, 1.497, 5.386], [0.233, 9.961, 22.727], [3.737, 2.187, 22.935], [0.272, 7.934, 19.707], [8.942, 3.348, 21.189], [5.523, 8.885, 21.11], [7.236, 0.715, 24.315], [5.464, 3.673, 20.97], [7.232, 9.96, 22.728], [3.827, 8.866, 19.098], [0.518, 4.759, 17.077], [2.006, 3.472, 21.203], [5.484, 7.122, 24.746], [7.356, 10.351, 20.55], [3.735, 0.713, 24.314], [5.532, 7.665, 19.421], [7.498, 4.577, 20.462], [7.726, 10.177, 17.247], [1.984, 8.552, 23.211], [8.985, 3.305, 23.231], [8.983, 4.679, 24.7], [1.986, 1.865, 24.751], [5.458, 2.293, 19.155], [5.485, 8.552, 23.211], [0.077, 9.78, 20.594], [8.815, 7.396, 19.311], [3.899, 10.137, 20.666], [3.606, 3.471, 16.694], [3.531, 4.609, 20.536], [2.201, 7.46, 19.45], [7.234, 5.971, 24.326], [3.734, 5.972, 24.325], [1.933, 7.654, 17.468], [8.984, 7.12, 24.746], [5.483, 9.926, 24.678], [5.547, 0.902, 20.713], [1.982, 4.679, 24.7], [5.486, 3.303, 23.232], [6.67, 3.894, 18.711], [9.553, 0.816, 16.819], [7.241, 8.91, 19.035], [0.234, 5.971, 24.324], [3.996, 6.538, 20.217], [3.732, 4.711, 22.746], [0.235, 0.715, 24.314], [6.974, 6.504, 20.173], [6.963, 2.386, 11.523], [8.566, 3.686, 15.65], [0.233, 4.713, 22.744], [5.484, 4.68, 24.699], [7.235, 4.713, 22.745], [2.098, 9.001, 21.058], [0.235, 2.19, 22.936], [8.987, 9.924, 24.679], [1.983, 7.121, 24.744], [7.074, 1.005, 18.729], [3.735, 7.435, 22.929], [0.233, 7.434, 22.927], [8.985, 8.55, 23.211], [8.847, 8.708, 21.074], [1.178, 10.483, 18.841], [1.986, 3.304, 23.231], [8.985, 1.864, 24.753], [7.234, 7.434, 22.928], [7.236, 2.189, 22.936], [9.705, 6.84, 12.647], [5.464, 3.942, 16.045], [0.176, 4.163, 20.412], [5.487, 1.864, 24.753], [1.986, 9.926, 24.679], [0.731, 2.492, 19.277], [9.168, 0.626, 20.418], [3.73, 9.96, 22.726], [10.358, 9.798, 13.774], [6.855, 0.855, 15.837], [9.505, 8.963, 17.829], [8.819, 8.127, 14.064], [2.81, 7.147, 14.537], [4.704, 9.094, 14.332], [2.007, 2.028, 17.232], [8.177, 5.978, 14.716], [3.862, 3.751, 18.744], [3.244, 1.304, 19.66], [3.222, 5.492, 16.624], [5.58, 9.32, 17.002], [5.428, 6.555, 17.771], [2.574, 9.857, 16.077], [3.578, 8.18, 12.559], [1.686, 5.539, 19.824], [4.045, 4.088, 10.417], [0.714, 9.43, 16.681], [4.897, 0.36, 15.645], [10.064, 2.853, 17.154], [2.28, 3.69, 15.064], [0.066, 7.661, 15.508], [4.311, 7.579, 16.119], [2.33, 9.958, 12.672], [1.353, 5.845, 15.533], [3.848, 1.884, 14.564], [5.713, 6.585, 15.219], [6.912, 5.197, 16.681]]}, "structure_after_r2SCAN": {"cell_angstrom": [10.5, 10.5, 30.0], "elements": "Si O O O O Si O Si O O O O O O O O Si O O O O Si Si O Si Si Si Si O O O O O O O O O Si O O O Si Si O O O Si O Si Si Si Si O O Si O O O O O O O Si Si O O Si Si O Si O O O O O O O Hf O O O O O O Hf Hf Hf Hf Hf Hf Hf O O Hf Hf Hf Hf Hf Hf Hf Hf Hf Hf O O O O O Hf O O O Hf O O Hf O O O O O O O O O O O O O Hf O O Hf O O O O O Hf O O O O O O O O Pa O O O O O O O O O O Pa O O Pa Pa Pa O O Pa O Pa O O Pa", "tags": "0000011001100101111111111000100010000001101111100111010010010100111111102211121211121211122221211111122122122111212211122212221222112222111221121111111111111111111111111111", "positions_angstrom": [[9.438, 1.567, 7.383], [3.667, 6.087, 7.542], [10.252, 8.343, 5.762], [7.912, 2.169, 7.536], [0.241, 3.894, 8.664], [0.477, 6.88, 11.526], [1.229, 1.618, 13.818], [0.986, 3.529, 7.29], [6.335, 0.138, 7.297], [6.443, 4.929, 11.265], [6.719, 0.016, 10.614], [3.45, 8.221, 9.065], [4.907, 9.695, 5.405], [2.035, 2.25, 10.129], [9.073, 8.654, 8.261], [8.2, 6.543, 17.537], [8.79, 4.592, 14.33], [4.662, 1.855, 17.216], [9.421, 5.847, 20.14], [2.787, 3.225, 12.423], [1.962, 7.439, 11.382], [4.961, 5.404, 10.805], [1.885, 1.648, 18.682], [-0.116, 4.472, 14.481], [9.94, 4.845, 9.692], [6.342, 1.71, 7.652], [2.511, 9.424, 8.475], [1.383, 8.343, 5.966], [5.198, 8.684, 11.371], [2.467, 2.821, 7.413], [5.47, 8.047, 7.346], [5.261, 2.635, 6.836], [8.3, 4.036, 12.923], [9.355, 0.16, 6.602], [1.267, 4.969, 6.616], [10.402, 2.577, 6.527], [9.43, 6.233, 9.002], [3.481, 10.419, 5.817], [10.253, 1.352, 8.777], [1.739, 10.25, 9.585], [5.23, 6.347, 9.504], [2.72, 5.62, 6.296], [2.442, 2.68, 13.88], [8.715, 3.987, 10.313], [5.908, 1.999, 9.157], [4.294, 6.215, 12.025], [3.332, 2.778, 10.965], [7.583, 8.795, 6.017], [6.082, 9.27, 6.482], [5.992, 1.449, 10.653], [6.758, 8.993, 11.164], [8.955, 7.692, 9.527], [2.229, 6.995, 5.532], [0.269, 0.794, 11.444], [9.071, 9.065, 6.673], [2.196, 9.582, 5.247], [8.072, 9.051, 15.521], [1.453, 8.596, 7.572], [3.56, 4.339, 5.629], [7.467, 7.975, 10.104], [3.37, 10.364, 7.457], [9.973, 7.949, 10.779], [4.518, 7.212, 8.354], [3.714, 2.834, 6.316], [7.568, 8.872, 12.549], [0.371, 5.376, 10.916], [0.911, 0.288, 12.884], [7.604, 3.848, 11.487], [9.07, 3.864, 18.597], [0.891, 1.083, 9.96], [4.446, 1.576, 11.182], [3.457, 1.497, 5.386], [0.308, 10.081, 22.633], [3.813, 2.307, 22.841], [0.337, 8.081, 19.543], [9.037, 3.486, 21.097], [5.587, 9.014, 21.027], [7.312, 0.835, 24.222], [5.528, 3.759, 20.83], [7.307, 10.081, 22.635], [3.907, 8.97, 19.01], [0.508, 4.911, 17.074], [2.092, 3.574, 21.108], [5.559, 7.242, 24.653], [7.384, 10.463, 20.454], [3.811, 0.833, 24.22], [5.597, 7.729, 19.416], [7.624, 4.635, 20.218], [7.722, 10.295, 17.123], [2.06, 8.672, 23.118], [9.06, 3.425, 23.137], [9.058, 4.799, 24.607], [2.061, 1.985, 24.657], [5.461, 2.401, 19.014], [5.56, 8.672, 23.117], [0.11, 9.9, 20.506], [8.867, 7.525, 19.181], [3.945, 10.259, 20.565], [3.562, 3.595, 16.576], [3.616, 4.711, 20.453], [2.263, 7.582, 19.386], [7.309, 6.091, 24.232], [3.809, 6.092, 24.231], [2.021, 7.834, 17.383], [9.059, 7.24, 24.653], [5.558, 10.046, 24.584], [5.57, 1.014, 20.587], [2.058, 4.799, 24.606], [5.561, 3.424, 23.138], [6.597, 4.034, 18.522], [9.593, 1.007, 16.745], [7.24, 9.018, 18.925], [0.309, 6.091, 24.23], [4.056, 6.653, 20.206], [3.808, 4.832, 22.652], [0.311, 0.835, 24.221], [7.055, 6.567, 20.069], [6.959, 2.378, 11.54], [8.279, 3.789, 15.684], [0.309, 4.833, 22.651], [5.559, 4.8, 24.606], [7.31, 4.833, 22.651], [2.152, 9.104, 20.96], [0.31, 2.31, 22.842], [9.063, 10.044, 24.586], [2.058, 7.241, 24.651], [7.093, 1.118, 18.618], [3.81, 7.555, 22.836], [0.309, 7.554, 22.834], [9.06, 8.67, 23.118], [8.896, 8.81, 20.954], [1.178, 10.647, 18.765], [2.062, 3.424, 23.137], [9.061, 1.984, 24.659], [7.309, 7.554, 22.835], [7.312, 2.309, 22.843], [10.508, 6.865, 13.088], [5.372, 4.121, 15.942], [0.273, 4.318, 20.375], [5.563, 1.984, 24.66], [2.061, 10.046, 24.586], [0.726, 2.676, 19.177], [9.196, 0.736, 20.373], [3.805, 10.08, 22.633], [10.383, 9.916, 13.794], [6.868, 0.979, 15.711], [9.494, 9.168, 17.776], [8.973, 8.192, 13.986], [2.689, 7.266, 14.427], [4.564, 9.165, 14.324], [1.949, 2.16, 17.128], [8.209, 6.091, 14.602], [3.845, 3.877, 18.622], [3.247, 1.426, 19.551], [3.103, 5.651, 16.468], [5.596, 9.484, 16.813], [5.315, 6.735, 17.708], [2.627, 10.006, 16.077], [3.542, 8.184, 12.543], [1.77, 5.684, 19.79], [4.056, 4.099, 10.359], [0.734, 9.621, 16.67], [4.917, 0.5, 15.505], [10.031, 3.052, 17.058], [2.224, 3.893, 14.938], [0.047, 7.804, 15.596], [4.154, 7.745, 16.142], [2.295, 9.986, 12.633], [1.241, 5.942, 15.384], [3.769, 2.095, 14.627], [5.59, 6.758, 15.226], [6.793, 5.396, 16.59]]}, "run_times": ["melt and quench of 2 cells with the learned potential PET-MAD, 64 runs (172 atoms): 2,159 to 5,336 s each on 4 vCPUs (AMD EPYC, Intel Xeon).", "r²SCAN relaxation, 128 runs (172 atoms): 265 to 5,356 s each on 16 vCPUs (AMD EPYC, Intel Xeon).", "HSE06 single point, 4 runs (172 atoms): 489 to 1,378 s each on 16 vCPUs (AMD EPYC, Intel Xeon)."]}